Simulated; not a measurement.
{"material": "amorphous SiO₂/largely crystalline HfO₂ with an oxide layer of 75% La and 25% Tc", "family": "dipole layers between amorphous silica and largely crystalline hafnia", "design": {"dopant": "La", "codopant": "Tc", "share": 25}, "added_cations_1e14_per_cm2": {"La": 5.44, "Tc": 1.81}, "method": "Learned potentials made this structure. NEP89 quenched the two films, and PET-MAD relaxed them, and then, with every mass set to 25 u, melted the middle of the stack at 5000 K, held it at 3200 K for 4.5 ps, cooled it to 1400 K in 9 ps and then to 100 K, and relaxed it. r²SCAN at 500 eV (PAW, Γ point, dipole correction) then relaxed it for up to 12 steps, towards 0.12 eV/Å. Atoms tagged 0 stayed where the potentials put them, and those tagged 2 moved as one body. The undoped stacks' and crystalline oxides' values were calculated beforehand in the DFT code, with the same PAW files. A threshold shift is the vacuum step of a blank, which is the same stack with a layer of HfO₂, less this stack's. In trials with Tc alone, no chain of bonds joined the silica to the hafnia in 8 of 11 cells. The shift of such a cell is that of two separate faces with the oxide between them, and not of a bonded gate stack.", "check_against_measurements": "This method missed its check: for six elements, differences between mean shifts were 0.32 V off, where 0.25 was allowed and predicting no change gives 0.44. That supports a large change's direction, and not its size. The other quantities are unchecked. No measured shift was compared for Tc.", "limits": "There is no silicon channel, gate metal or fixed charge, and the layer was put at the interface by hand. The potentials have no explicit long-range electrostatics. PET-MAD's energies favour large dipoles more than r²SCAN's do, so it probably exaggerates differences between layers. The slab's free faces can set its gap. The melt's height is fixed by an assumed volume for each oxide, which the added thickness mostly repeats.", "note": "This is one small glass. Its step scatters from glass to glass by 0.6 to 1.2 V, depending on the layer, so only the mean of many is a prediction. A state's shares are as the DFT code divides it among the atoms, and another division would give other shares.", "zero_of_the_shifts": "The blank only adds HfO₂ to HfO₂, which should shift nothing, yet its vacuum step lies 0.26 ± 0.05 V from that of the stack with no layer, for an unknown cause. So the zero of these shifts is unsure by about that much, and those from the blank were mostly more negative than the measured ones.", "threshold_shift_of_all_cells_V": {"mean": -0.511, "standard_error": 0.071, "cells": 113, "mean_from_the_stack_with_no_layer": -0.247}, "r2SCAN": {"vacuum_step_hafnia_less_silica_eV": -1.462, "slab_gap_eV": 1.962, "highest_filled_state_shares": {"Si": 0.0, "O": 0.91, "Hf": 0.02, "La": 0.06, "Tc": 0.0}, "lowest_empty_state_shares": {"Si": 0.0, "O": 0.48, "Hf": 0.01, "La": 0.01, "Tc": 0.5}, "threshold_shift_V": -0.232, "largest_force_left_eV_per_angstrom": 0.107, "dopants": {"La": {"effective_coordination_number": 5.48, "oxygen_bond_angstrom": 2.43, "share_of_its_oxygens_on_Si": 0.46, "share_of_its_oxygens_on_Hf": 0.46}, "Tc": {"effective_coordination_number": 4.19, "oxygen_bond_angstrom": 1.74, "share_of_its_oxygens_on_Si": 0.11, "share_of_its_oxygens_on_Hf": 0.33}}, "Si_O_Si_bridges": 43, "oxygens_on_one_Si": 11, "O_O_bonds": 0}, "structure_from_the_learned_potentials": {"cell_angstrom": [10.5, 10.5, 30.0], "elements": "Si O O O O O Si O O O O O Si Si O Si O O O Si O O O Si O Si Si Si O O Si Si O Si Si Si O O O Si Si O Si O O Si O O O O O Si O Si O O O O Si O Si O Si O O O O O O O O O O O O O O O Hf Hf O O O O O Hf Hf Hf Hf O O O O O O O Hf O Hf Hf O Hf O Hf Hf O O O O O Hf O O O O O O Hf O O O Hf O O Hf Hf O Hf O O Hf O Hf Hf O Hf O O O O O O Hf Hf La O O O O O La O O O O La La O O O O La O Tc Tc O La O", "tags": "110111110011111110000100100001110110001000001000001010101010001011100111111222121221212111212211212222212221112112122112121111122212212211122211111111111111111111111111", "positions_angstrom": [[0.544, 0.578, 11.156], [0.601, 6.498, 12.947], [5.498, 1.942, 7.616], [4.576, 8.995, 11.328], [3.965, 3.997, 10.965], [2.742, 8.466, 9.649], [2.784, 6.842, 9.292], [2.07, 2.947, 14.403], [8.62, 5.064, 6.517], [3.021, 6.167, 7.823], [3.416, 1.913, 12.369], [4.376, 6.692, 9.891], [5.378, 7.846, 10.428], [2.751, 4.905, 11.518], [2.197, 8.326, 12.259], [6.783, 3.116, 12.295], [8.892, 5.901, 11.679], [2.45, 4.68, 5.614], [6.457, 4.384, 7.846], [3.416, 8.642, 6.078], [3.221, 0.674, 7.256], [8.009, 5.84, 9.222], [1.993, 8.897, 6.874], [6.089, 3.212, 6.794], [6.016, 3.051, 13.724], [8.752, 9.887, 7.139], [2.376, 6.126, 6.308], [6.188, 8.374, 7.629], [5.011, 3.895, 5.791], [3.876, 1.644, 9.735], [2.097, 7.03, 13.287], [4.318, 2.405, 11.097], [9.232, 0.253, 5.839], [7.526, 5.779, 10.819], [7.54, 4.142, 16.608], [0.744, 7.982, 7.4], [3.233, 3.182, 7.609], [9.786, 8.64, 7.311], [0.895, 7.325, 8.864], [7.53, 5.58, 7.633], [8.826, 3.444, 6.418], [0.48, 1.343, 7.457], [0.002, 1.269, 5.897], [3.533, 9.895, 5.047], [2.04, 5.836, 10.394], [3.462, 3.5, 6.01], [7.404, 2.807, 5.947], [4.726, 8.61, 7.011], [8.807, 0.345, 8.458], [3.287, 2.171, 5.103], [4.033, 3.86, 19.205], [3.953, 1.818, 8.158], [1.614, 7.464, 17.348], [2.821, 0.724, 5.65], [1.784, 0.092, 15.168], [9.991, 2.781, 5.49], [3.161, 5.873, 12.764], [9.069, 2.975, 7.96], [2.961, 9.176, 11.077], [6.768, 6.92, 7.211], [9.789, 1.638, 8.517], [0.836, 6.633, 6.47], [1.968, 2.473, 12.9], [7.237, 9.408, 6.965], [6.61, 7.096, 11.175], [10.5, 1.628, 9.989], [8.308, 2.708, 12.668], [3.229, 7.18, 5.397], [1.272, 0.677, 5.136], [6.771, 4.476, 11.382], [5.88, 2.121, 11.331], [6.098, 8.637, 9.206], [1.848, 4.889, 17.706], [9.323, 5.467, 21.168], [0.747, 1.666, 20.4], [10.122, 5.402, 24.903], [2.065, 5.408, 24.943], [7.633, 3.66, 23.135], [5.033, 10.491, 17.279], [0.917, 0.152, 24.523], [0.531, 5.505, 15.472], [10.159, 3.652, 22.946], [2.066, 8.901, 24.943], [9.002, 7.379, 19.271], [4.866, 5.414, 24.884], [10.063, 0.138, 20.805], [3.497, 8.907, 23.408], [10.255, 3.435, 20.872], [2.716, 5.37, 19.573], [3.717, 8.761, 21.155], [4.868, 1.913, 24.886], [3.791, 1.585, 17.082], [10.159, 7.154, 22.947], [4.908, 7.159, 22.926], [5.822, 0.766, 15.583], [6.258, 9.016, 20.688], [8.75, 5.41, 23.431], [8.46, 3.95, 15.246], [8.749, 1.91, 23.43], [0.917, 7.154, 24.525], [7.635, 7.162, 23.135], [6.158, 0.162, 24.518], [4.867, 8.911, 24.882], [2.67, 8.692, 19.169], [0.918, 3.653, 24.525], [2.379, 0.154, 23.125], [4.907, 3.657, 22.93], [0.916, 9.235, 20.347], [3.986, 7.0, 19.133], [3.827, 5.463, 21.308], [6.159, 3.661, 24.518], [8.867, 1.881, 21.3], [6.527, 6.989, 19.18], [7.307, 5.412, 24.947], [3.783, 1.934, 21.242], [2.381, 3.657, 23.128], [10.122, 8.91, 24.902], [7.564, 8.926, 19.124], [1.5, 6.935, 19.898], [2.069, 1.903, 24.942], [8.782, 0.152, 19.218], [6.159, 7.161, 24.515], [6.294, 1.899, 20.924], [1.487, 4.098, 20.345], [5.225, 7.162, 20.831], [7.89, 5.42, 19.565], [9.63, 0.026, 15.955], [3.498, 1.906, 23.411], [7.31, 1.913, 24.953], [7.631, 0.163, 23.136], [5.235, 3.694, 20.829], [7.307, 8.913, 24.948], [3.497, 5.409, 23.41], [5.026, 0.259, 20.776], [2.378, 7.157, 23.123], [8.749, 8.912, 23.429], [8.974, 8.918, 21.352], [7.626, 2.57, 17.209], [3.657, 0.01, 19.294], [4.906, 0.16, 22.929], [10.127, 1.904, 24.899], [10.157, 0.15, 22.944], [10.283, 7.413, 20.787], [7.635, 2.038, 19.326], [7.754, 1.579, 14.955], [6.616, 3.806, 19.318], [6.414, 5.463, 21.147], [5.988, 4.506, 16.24], [2.288, 7.383, 14.818], [1.319, 10.054, 17.88], [5.492, 6.858, 17.117], [0.782, 2.04, 16.89], [6.692, 8.914, 17.345], [9.097, 3.6, 19.305], [6.196, 0.488, 18.888], [4.316, 3.022, 15.361], [10.377, 7.59, 10.963], [10.105, 9.803, 11.3], [7.982, 5.408, 17.512], [2.107, 0.043, 10.936], [3.548, 5.565, 16.001], [2.506, 2.094, 18.979], [1.584, 3.849, 12.017], [0.748, 0.388, 16.456], [1.881, 6.096, 16.344], [0.716, 1.496, 12.523], [9.838, 4.482, 13.426], [3.937, 8.827, 17.358]]}, "structure_after_r2SCAN": {"cell_angstrom": [10.5, 10.5, 30.0], "elements": "Si O O O O O Si O O O O O Si Si O Si O O O Si O O O Si O Si Si Si O O Si Si O Si Si Si O O O Si Si O Si O O Si O O O O O Si O Si O O O O Si O Si O Si O O O O O O O O O O O O O O O Hf Hf O O O O O Hf Hf Hf Hf O O O O O O O Hf O Hf Hf O Hf O Hf Hf O O O O O Hf O O O O O O Hf O O O Hf O O Hf Hf O Hf O O Hf O Hf Hf O Hf O O O O O O Hf Hf La O O O O O La O O O O La La O O O O La O Tc Tc O La O", "tags": "110111110011111110000100100001110110001000001000001010101010001011100111111222121221212111212211212222212221112112122112121111122212212211122211111111111111111111111111", "positions_angstrom": [[0.576, 0.618, 11.162], [0.689, 6.494, 12.877], [5.498, 1.942, 7.616], [4.618, 9.018, 11.316], [4.062, 4.018, 10.914], [2.826, 8.522, 9.583], [2.821, 6.889, 9.268], [2.082, 3.114, 14.315], [8.62, 5.064, 6.517], [3.021, 6.167, 7.823], [3.495, 1.957, 12.365], [4.414, 6.718, 9.867], [5.414, 7.864, 10.421], [2.838, 4.928, 11.445], [2.242, 8.326, 12.176], [6.865, 3.135, 12.222], [8.932, 5.946, 11.663], [2.45, 4.68, 5.614], [6.457, 4.384, 7.846], [3.416, 8.642, 6.078], [3.221, 0.674, 7.256], [8.039, 5.863, 9.2], [1.993, 8.897, 6.874], [6.089, 3.212, 6.794], [6.09, 3.164, 13.637], [8.752, 9.887, 7.139], [2.376, 6.126, 6.308], [6.188, 8.374, 7.629], [5.011, 3.895, 5.791], [3.903, 1.644, 9.737], [2.178, 7.042, 13.212], [4.39, 2.422, 11.074], [9.232, 0.253, 5.839], [7.576, 5.807, 10.794], [7.594, 4.357, 16.493], [0.744, 7.982, 7.4], [3.233, 3.182, 7.609], [9.786, 8.64, 7.311], [0.935, 7.378, 8.877], [7.53, 5.58, 7.633], [8.826, 3.444, 6.418], [0.48, 1.343, 7.457], [0.002, 1.269, 5.897], [3.533, 9.895, 5.047], [2.099, 5.873, 10.36], [3.462, 3.5, 6.01], [7.404, 2.807, 5.947], [4.726, 8.61, 7.011], [8.807, 0.345, 8.458], [3.287, 2.171, 5.103], [4.132, 4.158, 19.09], [3.953, 1.818, 8.158], [1.675, 7.637, 17.234], [2.821, 0.724, 5.65], [1.953, 0.293, 15.056], [9.991, 2.781, 5.49], [3.248, 5.88, 12.71], [9.069, 2.975, 7.96], [3.008, 9.212, 11.026], [6.768, 6.92, 7.211], [9.789, 1.638, 8.517], [0.836, 6.633, 6.47], [2.037, 2.534, 12.848], [7.237, 9.408, 6.965], [6.635, 7.101, 11.179], [10.509, 1.636, 9.984], [8.38, 2.719, 12.618], [3.229, 7.18, 5.397], [1.272, 0.677, 5.136], [6.846, 4.474, 11.289], [5.953, 2.116, 11.288], [6.143, 8.652, 9.204], [1.837, 5.067, 17.688], [9.415, 5.748, 21.055], [0.798, 1.953, 20.206], [10.232, 5.689, 24.794], [2.175, 5.695, 24.833], [7.743, 3.947, 23.025], [5.104, 10.724, 17.2], [1.027, 0.44, 24.414], [0.573, 5.634, 15.424], [10.269, 3.939, 22.836], [2.176, 9.189, 24.833], [9.108, 7.644, 19.15], [4.976, 5.701, 24.775], [10.157, 0.416, 20.689], [3.607, 9.194, 23.298], [10.348, 3.72, 20.754], [2.803, 5.64, 19.504], [3.815, 9.04, 21.052], [4.978, 2.2, 24.776], [3.878, 1.824, 16.978], [10.269, 7.441, 22.837], [5.018, 7.446, 22.816], [5.884, 0.947, 15.491], [6.349, 9.289, 20.583], [8.86, 5.697, 23.321], [8.524, 4.117, 15.149], [8.859, 2.197, 23.321], [1.027, 7.442, 24.415], [7.745, 7.449, 23.025], [6.268, 0.449, 24.408], [4.976, 9.198, 24.772], [2.766, 8.95, 19.08], [1.028, 3.941, 24.416], [2.489, 0.441, 23.015], [5.017, 3.944, 22.82], [1.011, 9.513, 20.25], [4.078, 7.259, 19.044], [3.931, 5.743, 21.208], [6.269, 3.948, 24.408], [8.968, 2.162, 21.192], [6.627, 7.262, 19.073], [7.416, 5.699, 24.838], [3.885, 2.217, 21.122], [2.491, 3.944, 23.018], [10.232, 9.197, 24.793], [7.661, 9.187, 19.023], [1.588, 7.214, 19.792], [2.178, 2.19, 24.833], [8.876, 0.418, 19.103], [6.269, 7.449, 24.405], [6.396, 2.166, 20.832], [1.615, 4.374, 20.345], [5.327, 7.435, 20.722], [7.984, 5.681, 19.447], [9.772, 0.221, 15.788], [3.608, 2.194, 23.301], [7.419, 2.2, 24.843], [7.741, 0.45, 23.026], [5.333, 3.964, 20.721], [7.416, 9.2, 24.839], [3.607, 5.696, 23.301], [5.124, 0.533, 20.664], [2.488, 7.444, 23.014], [8.859, 9.2, 23.319], [9.063, 9.198, 21.232], [7.677, 2.804, 17.126], [3.751, 0.272, 19.179], [5.016, 0.447, 22.82], [10.236, 2.191, 24.789], [10.267, 0.437, 22.834], [10.37, 7.691, 20.674], [7.73, 2.297, 19.231], [7.838, 1.694, 14.902], [6.713, 4.068, 19.229], [6.519, 5.74, 21.038], [6.055, 4.737, 16.1], [2.361, 7.443, 14.73], [1.404, 10.216, 17.741], [5.579, 7.097, 17.003], [0.921, 2.229, 16.775], [6.78, 9.174, 17.25], [9.196, 3.882, 19.185], [6.284, 0.756, 18.798], [4.393, 3.226, 15.251], [10.399, 7.651, 10.967], [10.132, 9.854, 11.362], [8.025, 5.638, 17.39], [2.128, 0.065, 10.913], [3.603, 5.695, 16.014], [2.616, 2.376, 18.877], [1.67, 3.861, 11.895], [0.885, 0.583, 16.319], [1.924, 6.226, 16.297], [0.783, 1.551, 12.51], [9.953, 4.519, 13.38], [4.013, 9.061, 17.252]]}, "run_times": ["melt and quench of 2 cells with the learned potential PET-MAD, 64 runs (168 atoms): 2,134 to 11,784 s each on 4 vCPUs (AMD EPYC, Intel Xeon).", "r²SCAN relaxation, 128 runs (168 atoms): 155 to 1,141 s each on 16 vCPUs (AMD EPYC, Intel Xeon).", "HSE06 single point, 4 runs (168 atoms): 984 to 2,833 s each on 16 vCPUs (AMD EPYC, Intel Xeon)."]}